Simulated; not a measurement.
{"series": "The Σ73 (981)[-111] symmetric tilt boundary in fcc crystals", "what_changes": "the crystal", "about": "These values are gathered from the members' own records, and the series may have further members that aren't given here. A pair of members is compared in the methods that have both. The methods disagree on it if two put it in opposite orders, each by more than any stated margin, and it's otherwise too close to tell if one is within that margin. Signs are counted likewise. A percentage is null where the mean size is within the margin. Agreement between methods doesn't show that they're right.", "quantities": [{"quantity": "the boundary's energy, in J/m²", "methods_and_checks": ["DFT at 0 K in the DFT code, on the lowest form that a search with potentials found, but for any that was set aside. r²SCAN relaxed it, and PBEsol and RPBE are single points, scaled to their own bulk volumes. The parted faces keep the boundary's repeat, with no larger reconstruction, and may keep part of the boundary. This sort missed its lab check, of clean boundaries in metals. The median of three of our higher-energy boundaries stood for a polycrystal. The energies were measured hot, and ours are at 0 K. Works of separation are unchecked."], "members": [{"member": "Al", "note": "Few or none of the search's random starts led straight to this form, so a lower one may well exist. A lower candidate was set aside, since its grains had distorted to their middles or its relaxation hadn't ended. With all its atoms free, the cleaved cell's thin grains or its second boundary changed, and r²SCAN's work of separation was 1.41 J/m². So the half of it around that boundary was held, which can leave the work a few per cent high. The grains are distorted even in their middles (an atom's neighbours lie up to 0.18 Å from their places), so the two boundaries interact. ", "r²SCAN": 0.439, "PBEsol": 0.357, "RPBE": 0.318}, {"member": "Cu", "note": "Few or none of the search's random starts led straight to this form, so a lower one may well exist. With all its atoms free, the cleaved cell's thin grains or its second boundary changed, and r²SCAN's work of separation was 2.52 J/m². So the half of it around that boundary was held, which can leave the work a few per cent high. The grains are distorted even in their middles (an atom's neighbours lie up to 0.31 Å from their places), so the two boundaries interact. ", "r²SCAN": 0.607, "PBEsol": 0.63, "RPBE": 0.496}, {"member": "Ir", "note": "A lower candidate was set aside, since its grains had distorted to their middles or its relaxation hadn't ended.", "r²SCAN": 1.535, "PBEsol": 1.667, "RPBE": 1.401}], "agreement": {"margin": 0.02, "all methods": {"on_each_member's_sign": {"agree": 3, "disagree": 0}, "on_each_pair's_order": {"agree": 3, "disagree": 0}}, "PBEsol against r²SCAN": {"on_each_member's_sign": {"agree": 3, "disagree": 0}, "on_each_pair's_order": {"agree": 3, "disagree": 0}, "mean_difference": 0.0243, "mean_absolute_difference_as_percent_of_the_mean_size": 9.2, "mean_absolute_difference_in_changes_between_members_as_percent_of_their_mean_size": 19.5}, "RPBE against r²SCAN": {"on_each_member's_sign": {"agree": 3, "disagree": 0}, "on_each_pair's_order": {"agree": 3, "disagree": 0}, "mean_difference": -0.122, "mean_absolute_difference_as_percent_of_the_mean_size": 14.2, "mean_absolute_difference_in_changes_between_members_as_percent_of_their_mean_size": 2.1}}}, {"quantity": "the work of separation, in J/m²", "methods_and_checks": ["DFT at 0 K in the DFT code, on the lowest form that a search with potentials found, but for any that was set aside. r²SCAN relaxed it, and PBEsol and RPBE are single points, scaled to their own bulk volumes. The parted faces keep the boundary's repeat, with no larger reconstruction, and may keep part of the boundary. This sort missed its lab check, of clean boundaries in metals. The median of three of our higher-energy boundaries stood for a polycrystal. The energies were measured hot, and ours are at 0 K. Works of separation are unchecked."], "members": [{"member": "Al", "note": "Few or none of the search's random starts led straight to this form, so a lower one may well exist. A lower candidate was set aside, since its grains had distorted to their middles or its relaxation hadn't ended. With all its atoms free, the cleaved cell's thin grains or its second boundary changed, and r²SCAN's work of separation was 1.41 J/m². So the half of it around that boundary was held, which can leave the work a few per cent high. The grains are distorted even in their middles (an atom's neighbours lie up to 0.18 Å from their places), so the two boundaries interact. ", "r²SCAN": 1.81, "PBEsol": 1.98, "RPBE": 1.52}, {"member": "Cu", "note": "Few or none of the search's random starts led straight to this form, so a lower one may well exist. With all its atoms free, the cleaved cell's thin grains or its second boundary changed, and r²SCAN's work of separation was 2.52 J/m². So the half of it around that boundary was held, which can leave the work a few per cent high. The grains are distorted even in their middles (an atom's neighbours lie up to 0.31 Å from their places), so the two boundaries interact. ", "r²SCAN": 3.22, "PBEsol": 3.39, "RPBE": 2.29}, {"member": "Ir", "note": "A lower candidate was set aside, since its grains had distorted to their middles or its relaxation hadn't ended.", "r²SCAN": 4.82, "PBEsol": 5.11, "RPBE": 3.92}], "agreement": {"margin": 0.04, "all methods": {"on_each_member's_sign": {"agree": 3, "disagree": 0}, "on_each_pair's_order": {"agree": 3, "disagree": 0}}, "PBEsol against r²SCAN": {"on_each_member's_sign": {"agree": 3, "disagree": 0}, "on_each_pair's_order": {"agree": 3, "disagree": 0}, "mean_difference": 0.21, "mean_absolute_difference_as_percent_of_the_mean_size": 6.4, "mean_absolute_difference_in_changes_between_members_as_percent_of_their_mean_size": 4.0}, "RPBE against r²SCAN": {"on_each_member's_sign": {"agree": 3, "disagree": 0}, "on_each_pair's_order": {"agree": 3, "disagree": 0}, "mean_difference": -0.707, "mean_absolute_difference_as_percent_of_the_mean_size": 21.5, "mean_absolute_difference_in_changes_between_members_as_percent_of_their_mean_size": 21.3}}}, {"quantity": "the excess volume, in Å³/Å²", "methods_and_checks": ["DFT at 0 K in the DFT code, on the lowest form that a search with potentials found, but for any that was set aside. r²SCAN relaxed it, and PBEsol and RPBE are single points, scaled to their own bulk volumes. The parted faces keep the boundary's repeat, with no larger reconstruction, and may keep part of the boundary. This sort missed its lab check, of clean boundaries in metals. The median of three of our higher-energy boundaries stood for a polycrystal. The energies were measured hot, and ours are at 0 K. Works of separation are unchecked."], "members": [{"member": "Al", "note": "Few or none of the search's random starts led straight to this form, so a lower one may well exist. A lower candidate was set aside, since its grains had distorted to their middles or its relaxation hadn't ended. With all its atoms free, the cleaved cell's thin grains or its second boundary changed, and r²SCAN's work of separation was 1.41 J/m². So the half of it around that boundary was held, which can leave the work a few per cent high. The grains are distorted even in their middles (an atom's neighbours lie up to 0.18 Å from their places), so the two boundaries interact. ", "r²SCAN": 0.24}, {"member": "Cu", "note": "Few or none of the search's random starts led straight to this form, so a lower one may well exist. With all its atoms free, the cleaved cell's thin grains or its second boundary changed, and r²SCAN's work of separation was 2.52 J/m². So the half of it around that boundary was held, which can leave the work a few per cent high. The grains are distorted even in their middles (an atom's neighbours lie up to 0.31 Å from their places), so the two boundaries interact. ", "r²SCAN": 0.16}, {"member": "Ir", "note": "A lower candidate was set aside, since its grains had distorted to their middles or its relaxation hadn't ended.", "r²SCAN": 0.29}]}]}